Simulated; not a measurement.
{"formula": "Ba2PrRuO6", "space_group": "C2/m", "property": "phonon spectrum", "method": {"name": "harmonic phonons by finite displacements in r²SCAN", "program": "Our DFT code for the forces and phonopy 4.13 for the dynamical matrices, with our own scripts for the force constants, their interpolation and the sums", "known_error": "In our tests of r²SCAN on magnetic insulators, mostly with a U, the highest optical frequency at Γ, without any longitudinal shift, was typically 1% from the measured one and at worst 35% (17 crystals), and the entropy, which lacks the spins' part, up to 22% too low (4). Those tests had phonopy's usual interpolation, and not this one, which hasn't been tested against measurement. It's least sure for the softest sound waves, which it can make too stiff or too soft, and so for the displacements, above all in layers, chains or molecules."}, "notes": ["The force constants are from frozen waves at 8 distinct wavevectors, on a superlattice that is at least 12 Å across.", "Its magnetic state has less symmetry than its space group, as has any distortion that comes with it, which can split modes, and where it makes two kinds of one named point, the softer is listed.", "The LO–TO splitting is from Born charges and ε∞ found by perturbation theory in our DFT code with PBEsol+U, on the crystal as relaxed in PBEsol+U, with a U of 3.5 eV on Ru, so the longitudinal modes and the highest frequency are less sure than the rest.", "The sums over the modes are given whether or not the crystal survives to each temperature, and leave out anharmonicity, thermal expansion and the spins' part.", "The sums also lack the part of the 4f electrons that are held in the core.", "An instability between the calculated wavevectors could be missed, as could a weak one to a uniform strain.", "The Debye temperature is that of a Debye spectrum with the same mean frequency, and can lie far from the usual one, which rests on the sound waves.", "Wavevectors q are in the reciprocal axes of the conventional cell.", "Our tests of these vibrations against measurement had no crystal with a partly filled 4f shell in the core.", "The remaining notes are on the crystal's structure and ground state.", "Pr is calculated as trivalent, with its 4f electrons held in the core, so their moment and levels are left out. Its PAW file is pslibrary's, regenerated with an added f projector that was set by agreement with VASP.", "Pr's filled 4f level can really lie above the anions' bands, and narrow the gap greatly.", "r²SCAN can choose the wrong magnetic order, or give one to a crystal that really has none."], "caution": "The crystal's structure or ground state is in some doubt; see the notes after the results.", "structure": {"cell": {"a": 10.431, "b": 6.018, "c": 6.075, "beta": 125.27}, "sites": [["Ba", "4i", 0.2482, 0, 0.7453], ["Pr", "2a", 0, 0, 0], ["Ru", "2d", 0, 0.5, 0.5], ["O", "4i", 0.2731, 0, 0.2229], ["O", "8j", 0.0266, 0.2706, 0.3007]], "relaxed_in": "r²SCAN", "starting_structure": "a calculated one from the Materials Project"}, "values": {"has_imaginary_modes": false, "highest_frequency_cm-1": 752, "optical_frequencies_at_gamma_cm-1": [49, 56, 96, 96, 99, 101, 103, 113, 142, 180, 182, 189, 233, 241, 267, 340, 343, 347, 347, 353, 360, 503, 506, 514, 553, 558, 752], "frequencies_at_zone_boundary_cm-1": {"q = (1, 0, 0)": [39, 60, 62, 76, 81, 103, 107, 111, 117, 120, 168, 181, 191, 197, 198, 248, 267, 271, 313, 329, 357, 367, 396, 409, 501, 506, 520, 562, 672, 733], "q = (0, 0, 1/2)": [49, 68, 75, 76, 78, 87, 99, 133, 135, 145, 152, 172, 172, 184, 193, 221, 274, 286, 325, 337, 345, 348, 390, 411, 532, 536, 547, 549, 722, 723], "q = (1/2, 1/2, 0)": [58, 70, 78, 78, 83, 90, 114, 130, 140, 147, 154, 170, 174, 183, 188, 245, 268, 278, 329, 342, 349, 353, 380, 402, 532, 540, 545, 551, 720, 723], "q = (1, 0, 1/2)": [59, 65, 75, 78, 83, 85, 92, 126, 143, 149, 154, 171, 172, 185, 192, 222, 270, 287, 332, 336, 345, 351, 388, 411, 532, 536, 546, 549, 722, 723], "q = (1/2, 1/2, 1/2)": [62, 63, 69, 72, 74, 90, 107, 109, 121, 134, 183, 185, 185, 187, 195, 250, 258, 274, 317, 321, 360, 363, 394, 412, 500, 504, 519, 562, 675, 731]}, "dispersion_cm-1": {"(ζ, 0, 0)": {"ζ = 0": [0, 0, 0, 49, 56, 96, 96, 99, 101, 113, 119, 142, 182, 189, 233, 235, 241, 269, 340, 347, 347, 353, 360, 377, 506, 514, 553, 558, 666, 752], "ζ = 1/2*": [24, 47, 69, 84, 89, 91, 100, 104, 111, 115, 135, 173, 188, 192, 199, 243, 256, 270, 324, 336, 357, 367, 376, 396, 512, 520, 535, 563, 681, 746], "ζ = 1": [39, 60, 62, 76, 81, 103, 107, 111, 117, 120, 168, 181, 191, 197, 198, 248, 267, 271, 313, 329, 357, 367, 396, 409, 501, 506, 520, 562, 672, 733]}, "(0, ζ, 0)": {"ζ = 0": [0, 0, 0, 49, 56, 96, 96, 101, 103, 113, 118, 142, 180, 189, 227, 236, 247, 267, 343, 347, 347, 353, 360, 372, 503, 514, 553, 558, 665, 752], "ζ = 1/2*": [55, 66, 76, 80, 90, 95, 106, 121, 136, 151, 152, 166, 171, 190, 193, 258, 261, 269, 328, 340, 349, 351, 391, 397, 516, 535, 545, 547, 699, 731], "ζ = 1": [39, 60, 62, 76, 81, 103, 107, 111, 117, 120, 168, 181, 191, 197, 198, 248, 267, 271, 313, 329, 357, 367, 396, 409, 501, 506, 520, 562, 672, 733]}, "(0, 0, ζ)": {"ζ = 0": [0, 0, 0, 49, 56, 96, 96, 99, 101, 105, 124, 142, 181, 183, 233, 241, 242, 268, 340, 344, 347, 353, 360, 383, 506, 507, 553, 558, 668, 752], "ζ = 1/4*": [43, 47, 75, 77, 85, 85, 93, 106, 114, 118, 119, 154, 180, 183, 229, 230, 256, 275, 332, 340, 349, 352, 376, 398, 517, 519, 552, 556, 685, 748], "ζ = 1/2": [49, 68, 75, 76, 78, 87, 99, 133, 135, 145, 152, 172, 172, 184, 193, 221, 274, 286, 325, 337, 345, 348, 390, 411, 532, 536, 547, 549, 722, 723]}}, "density_of_states": {"bin_width_cm-1": 40, "percent_of_modes": [1, 13, 13, 10, 12, 2, 8, 1, 12, 4, 3, 0, 4, 9, 0, 0, 0, 3, 3]}, "mean_frequency_cm-1": 277, "mean_frequency_by_element_cm-1": {"Ba": 89, "Pr": 155, "Ru": 264, "O": 362}, "debye_temperature_of_the_mean_frequency_K": 531, "widest_gap_cm-1": 102, "branch_groups": [{"branches": 18, "range_cm-1": [0, 288], "kinetic_energy_percent": {"O": 42, "Ba": 33, "Pr": 16}}, {"branches": 6, "range_cm-1": [313, 414], "kinetic_energy_percent": {"O": 80, "Ru": 19}}, {"branches": 4, "range_cm-1": [499, 563], "kinetic_energy_percent": {"O": 95}}, {"branches": 2, "range_cm-1": [665, 752], "kinetic_energy_percent": {"O": 96}}], "zero_point_energy_meV_per_atom": 51.5, "vibrational_free_energy_meV_per_atom": {"50 K": 51, "100 K": 48, "200 K": 33, "298 K": 10, "600 K": -100, "1000 K": -303}, "vibrational_entropy_J_per_K_mol_atoms": {"50 K": 2.9, "100 K": 8.7, "200 K": 18.9, "298 K": 26.6, "600 K": 42.3, "1000 K": 54.7}, "isochoric_heat_capacity_J_per_K_mol_atoms": {"50 K": 5.6, "100 K": 11.4, "200 K": 17.8, "298 K": 20.8, "600 K": 23.7, "1000 K": 24.5}, "isochoric_specific_heat_at_298_K_J_per_g_K": 0.34, "mean_on_site_force_constant_N_per_m": {"Ba": 78, "Pr": 240, "Ru": 534, "O": 156}, "rms_displacement_along_one_axis_at_298_K_Å": {"Ba": 0.097, "Pr": 0.068, "Ru": 0.058, "O": 0.111}, "rms_displacement_along_one_axis_at_0_K_Å": {"Ba": 0.039, "Pr": 0.031, "Ru": 0.03, "O": 0.065}, "rms_displacement_by_axis_at_298_K_Å": {"Ba": {"a": 0.095, "b": 0.101, "c": 0.095}, "Pr": {"a": 0.068, "b": 0.069, "c": 0.067}, "Ru": {"a": 0.058, "b": 0.059, "c": 0.058}, "O": {"a": 0.109, "b": 0.116, "c": 0.108}}}, "ground_state": {"method": "r²SCAN", "program": "our DFT code", "energy_above_hull_meV_per_atom": 0, "magnetic_order_without_4f_moments": "antiferromagnetic"}, "notes_on_the_results": {"notes": ["For the interpolation, each force constant, apart from the dipoles' part, which is summed by Ewald's method, is shared among its pair's periodic images, with weights that fall as the seventh power of their distance, and the shares are then adjusted to meet Born and Huang's conditions of rotational invariance and zero stress. That leaves the modes at the superlattice's own wavevectors as they were calculated.", "The optical frequencies at Γ are without the shift of the longitudinal modes, which takes none above the highest.", "The zone's boundary is listed only where a wave doubles the cell. The softest mode there has 58% of its kinetic energy on Ba and 42% on O. O moves furthest.", "The forces are those of its calculated antiferromagnetic order at 0 K.", "The dispersion's lines are in the reciprocal axes of the conventional cell, and run from Γ up to the wave that doubles the primitive cell. A point with * is interpolated, which is least sure for the lowest branches, and can make a real mode imaginary, or an imaginary one real. At ζ = 0 the longitudinal modes have their shift for that direction. The moments make some equivalent directions unlike. Each line is only one of those, and its indices don't say which.", "The remaining notes are on the crystal's structure and ground state.", "Without a U, the gap in r²SCAN of a compound with moments on an open d shell can be several times too narrow.", "The ground state leaves out spin–orbit coupling, which is strong on Ru, and can change or remove the moments, and with them the order and any gap."]}, "run_times": {"this_property": ["Our DFT code, r²SCAN single point, 151 runs (spin-polarised): from 12 s (20 atoms, 96 k-points) to 57 s (40 atoms, 48 k-points) on 16 vCPUs (AMD EPYC), summing to 89 min.", "Our DFT code, PBEsol+U single point (20 atoms, 36 k-points, spin-polarised): 26 s on 4 vCPUs (AMD EPYC).", "Our DFT code, PBEsol+U single point (20 atoms, 120 k-points, spin-polarised): 22 s on 16 vCPUs (AMD EPYC).", "Our DFT code, PBEsol+U relaxation (20 atoms, 36 k-points, spin-polarised, 7 steps): 48 s on 16 vCPUs (AMD EPYC).", "Our DFT code, PBEsol+U single point with band energies, 2 runs (20 atoms, 120 k-points, spin-polarised): 24 s (bands at 45 k-points) and 32 s (bands at 131 k-points) on 16 vCPUs (AMD EPYC).", "Our DFT code, PBEsol+U DFPT permittivity and Born charges with their ground state (20 atoms, 72 k-points, 480-point k-mesh for the field's response in a reduced basis, spin-polarised): 6.8 min on 32 vCPUs (Intel Xeon).", "phonopy, phonon spectrum and thermal properties from given force constants (10 atoms): 5 s on 4 vCPUs (AMD EPYC).", "phonopy, phonon spectrum and thermal properties from given force constants (10 atoms): 34 s on 1 vCPU (Intel Xeon).", "phonopy, phonon density of states from given force constants (10 atoms): 14 s on 1 vCPU (Intel Xeon).", "phonopy, phonon dispersion from given force constants (10 atoms): 1 s on 1 vCPU (Intel Xeon).", "Together these used 28 vCPU-hours."]}}